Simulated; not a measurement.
{"property": "binding of a point defect to a dislocation", "host": "AlP", "host_structure": "zinc-blende", "dislocation": "30° Shockley partial", "burgers_vector": "1/6⟨112⟩, 2.24 Å long", "line": "⟨110⟩", "glide_plane": "{111}", "core": "P core", "form": "glide set, with its core atoms paired along the line", "defect": "In in place of Al", "series": ["Substitutes for Al, and its vacancy, at the 30° Shockley partial (P core) in AlP, by defect", "In in place of Al at the dislocations of AlP, by dislocation"], "definition": "The defect's energy in the perfect crystal less that at its best place found at the core, each over the same cell without it, so that a positive value means attraction. The defect is defined by the atoms added and removed, and may take any shape. The main value has the Fermi level at the middle of each method's own gap, and on each side the charge that HSE06 makes stable there, among those found. The cores' own bands keep their filling.", "cell": "A periodic cell of 576 atoms, 15.5 Å long along the line, has two straight dislocations of opposite sign, joined by a ribbon of intrinsic stacking fault. Each lies 19 Å from the nearest other, and the cell was strained to cancel its mean stress, except along the line. The two cores are chemically unlike, and can carry opposite charges, which shifts each one's electrostatic potential. One dislocation takes the defect.", "method": "Plane-wave PAW DFT in our DFT code, at 0 K, with no vibrations or spin–orbit coupling. Every run has a cutoff of 330 eV (the middle of its fade, and below the program's default for many elements) and Gaussian smearing of 0.01 eV. r²SCAN relaxed the structures, at its own lattice. The values in HSE06 and a dielectric-dependent r²SCAN hybrid (13.6% exact exchange, which is 1/ε∞ in r²SCAN) are single points on those. Each supercell's energy follows our DFT code's search for lower electronic states, magnetic ones included. The reference is a perfect supercell of 576 atoms with the same length along the line. Forces are under 0.02 eV/Å, at the k-point (¼, ¼, ¼). Charged cells have Kumagai and Oba's correction, with r²SCAN's static permittivity (a mean of 9.5), and the two cells are aligned by the potential at the atoms farthest from the cores. A charge counts only where our own test finds its carriers bound to the defect, and not spread through the cell or along a core. A carrier that only a hybrid's own relaxation would trap is missed.", "search": "At the core the learned potential PET-MAD made 67 relaxations, from unlike sites and from random leaps. At each charge of the main search another learned potential relaxed 47 starts. DFT relaxed 26 structures: the lowest of those and some sites picked for their strain or bonding, and at other charges its own lowest and some with a bond opened. The perfect crystal was searched likewise, with 4 in DFT.", "known_errors": "This kind of calculation missed its small check against measurements. In Si, r²SCAN binds neutral O 44% and neutral B 90% more strongly than measured, and neutral Au 53% more weakly, though measurements average over sites. A weaker check of sites, mostly against images of nitride alloys, passed with 9 of 10: in eight cases in GaN, AlN and diamond (four from one experiment) r²SCAN puts the solute on the observed side of the core, as its size alone would, and in GaN it picks the dislocation that gathers more Al, but not the one that gathers more Mg. Binding energies in other hosts, and the charge levels, are unchecked. In 15 repeats, a cell with 1.8 times the atoms changed r²SCAN's binding by 0.025 eV (3%) on average, and by up to 0.08 eV (20%) for a charged dopant in GaAs. In 5, a longer line changed it by 0.016 eV (1%) on average. In 29 random cases, two searches from different seeds, one twice as wide and neither with exchanges of atoms, gave main values within 0.05 eV in 25. For a vacancy and an interstitial in SiC they differed by 0.6 and 0.7 eV (19 and 66%). In 6 cases the energy at some charge differed by over 0.1 eV, so the other charges and the levels are less sure. On 67 bindings in 14 semiconductors, r²SCAN in VASP differed by 0.024 eV (2%) on average, and at most by 0.18 eV (43%), for Cu in InP. That leaves out five in which VASP ended in another spin state, and those in which it gave no value. In 58 tests of r²SCAN, PBEsol and RPBE on small cells, these settings gave forces within 0.5% of those at 600 eV with the default cores.", "doubts": ["Some of these results are doubtful; see the notes after them."], "charge": {"at_the_core": 0, "in_the_perfect_crystal": 0}, "binding_energy_eV": {"r²SCAN": 0.21, "HSE06": 0.21, "dielectric-dependent r²SCAN hybrid": 0.21}, "by_charge": {"+2": {"r²SCAN at the core": "changes the other dislocation's bonds, probably by passing carriers to it", "r²SCAN in the perfect crystal": "leaves holes in a band"}, "0": {"r²SCAN at the core": "4 P at 2.53–2.59 Å, 0.0 μB", "r²SCAN in the perfect crystal": "4 P at 2.52 Å, 0.0 μB", "binding_eV": {"r²SCAN": 0.21, "HSE06": 0.21}}, "−1": {"r²SCAN at the core": "4 P at 2.54–2.60 Å, 1.0 μB", "r²SCAN in the perfect crystal": "not calculated"}, "−2": {"r²SCAN at the core": "4 P at 2.54–2.61 Å, 0.0 μB", "r²SCAN in the perfect crystal": "leaves electrons in a band"}}, "charge_levels": {"about": "Transitions between the charges that count, in eV above the perfect crystal's valence edge, so with no shallow, hydrogen-like ones. HSE06 has only the charges that r²SCAN makes stable, or nearly so, in or near its gap, at the core or in the crystal. The core's are given only within the window in which the clean core stays neutral, as judged by the clean array's bands and by opening a bond to trap two carriers.", "r²SCAN": {"crystal's_gap": 1.92, "in_the_perfect_crystal": "none found", "window": [1.04, 1.38], "at_the_core": {"0/−2": 1.35}, "binding_eV_with_the_Fermi_level_at_the_window's_ends": [0.21]}, "HSE06": {"crystal's_gap": 2.28, "in_the_perfect_crystal": "none found", "window": [1.08, 1.72], "at_the_core": "none found", "binding_eV_with_the_Fermi_level_at_the_window's_ends": [0.21, 0.25]}}, "by_place": {"about": "r²SCAN's binding at each unlike place that it relaxed, with the charge 0 there and in the perfect crystal. It leaves out 2 where the defect didn't hold that charge or the other dislocation changed, which may be lower.", "columns": ["x from the core's middle (Å)", "y", "the clean site's volume (% over the crystal's)", "nearest atoms", "binding (eV)"], "rows": [[-2.2, 0.3, 8.1, "4 P at 2.53–2.59 Å", 0.21], [1.8, 0.2, 8.7, "4 P at 2.53–2.60 Å", 0.21], [0.4, 3.3, 4.9, "4 P at 2.51–2.59 Å", 0.2], [-8.6, 9.8, 0.1, "4 P at 2.52 Å", 0.01, "between the dislocations"], [2.0, 0.3, -0.5, "4 P at 2.51–2.53 Å", -0.03], [0.9, -6.3, -2.7, "4 P at 2.48–2.51 Å", -0.16]]}, "structures_in_r²SCAN": {"about": "Of the main states. Atoms are given in Å from the guest, with z along the line, and at the core y normal to {111}. The crystal's nearest neighbours are 2.37 Å apart. A Löwdin charge depends on its basis, and suits only a comparison of the two places.", "clean_core": {"period_ang": 7.75, "in_7.75_ang_of_line": {"rings_of_3_4_5_or_7_atoms": {"5": 3}, "atoms_without_their_four_usual_neighbours": {"P bonded to 3 Al and 1 P": 2}}, "shortest_and_longest_bonds_ang": {"Al–P": [2.32, 2.46], "P–P": [2.28, 2.28]}, "least_and_greatest_bond_angle_deg": [90, 125]}, "at_the_core": {"ang_from_the_core's_middle": 2.2, "side": "level with its middle", "clean_site's_Voronoi_volume_percent_over_the_crystal's": 8.1, "clean_site's_neighbours": {"P": 4}, "electron's_potential_energy_at_the_clean_site_over_the_far_atoms'_eV": -0.54, "nearest_atoms": "4 P at 2.53–2.59 Å", "ang_off_its_site": 0.03, "host_atoms_that_moved_over_0.3_bonds": 0, "Lowdin_charge_e": 0.34, "moment_added_to_the_cell_muB": 0.0, "atoms": ["In 0.00 0.00 0.00", "P -1.37 -0.87 -1.94", "P 0.30 2.46 0.53", "P -1.11 -0.86 2.12", "P 2.10 -1.07 -1.10", "Al -0.89 3.18 -1.42", "Al -0.12 0.00 -3.70", "Al -3.49 0.02 -1.74", "Al 1.99 -3.34 -0.37", "Al -3.33 -0.01 2.15", "Al -1.31 -3.23 1.92", "P 1.98 -1.02 -3.35", "P -0.26 -4.01 -0.08", "Al -1.38 -3.24 -1.99", "P 0.26 2.33 -3.34", "Al -0.88 3.17 2.47", "Al -0.15 0.01 4.12", "Al 2.60 3.09 0.85", "Al 4.14 -0.02 -0.68", "P -3.16 2.37 -1.48"]}, "in_the_perfect_crystal": {"nearest_atoms": "4 P at 2.52 Å", "ang_off_its_site": 0.0, "host_atoms_that_moved_over_0.3_bonds": 0, "Lowdin_charge_e": 0.32, "moment_added_to_the_cell_muB": 0.0, "relaxation_volume_from_the_cell's_pressure_ang3": 8.9, "atoms": ["In 0.00 0.00 0.00", "P 1.19 -0.84 2.05", "P 1.19 -0.84 -2.05", "P 0.00 2.52 0.00", "P -2.37 -0.84 0.00", "Al 0.00 0.00 3.91", "Al 0.00 0.00 -3.91", "Al 2.26 3.20 0.00", "Al -3.39 0.00 1.95", "Al -1.13 3.20 1.95", "Al 3.39 0.00 1.96", "Al 3.39 0.00 -1.96", "Al -1.13 3.20 -1.95", "Al -2.26 -3.19 0.00", "Al -3.39 0.00 -1.95", "Al 1.13 -3.20 1.96", "Al 1.13 -3.19 -1.96"]}}, "notes_on_the_results": {"doubts": ["In r²SCAN the clean cell would itself take up charge at that Fermi level, so the neutral line isn't the true reference there."]}, "run_times": ["r²SCAN relaxation of the host alone in the dipole's cell, with a search for lower electronic states, in our DFT code (576 atoms): 26 s on one H100.", "a search of a defect's sites and shapes, with the learned potential PET-MAD, 2 runs (576 atoms): 204 to 221 s each on 16 vCPUs (AMD EPYC 9755).", "r²SCAN relaxation of the defect in the dipole's cell, with a search for lower electronic states, in our DFT code, 26 runs (576 atoms): 25 to 138 s each on one H100.", "relaxations with a learned potential, and not DFT, 7 runs (576 atoms): 3 to 5 s each on one shared H100.", "r²SCAN relaxation of the host after the guest has left, in the dipole's cell, with a search for lower electronic states, in our DFT code, 2 runs (576 atoms): 40 s each on one H100.", "HSE06 single point of the defect in the dipole's cell, with a search for lower electronic states, in our DFT code, 3 runs (576 atoms): 47 to 52 s each on one H100.", "HSE06 single point of the host alone in the dipole's cell, with a search for lower electronic states, in our DFT code (576 atoms): 45 s on one H100.", "r²SCAN relaxation of carriers that the clean core traps, in the dipole's cell, with a search for lower electronic states, in our DFT code, 2 runs (576 atoms): 28 to 35 s each on one H100.", "HSE06 single point of carriers that the clean core traps, in the dipole's cell, with a search for lower electronic states, in our DFT code (576 atoms): 48 s on one H100.", "dielectric-dependent r²SCAN hybrid single point of the defect in the dipole's cell, with a search for lower electronic states, in our DFT code (576 atoms): 66 s on one H100.", "dielectric-dependent r²SCAN hybrid single point of the host alone in the dipole's cell, with a search for lower electronic states, in our DFT code (576 atoms): 65 s on one H100.", "r²SCAN relaxation of the host alone in the perfect supercell, with a search for lower electronic states, in our DFT code (576 atoms): 24 s on one H100.", "r²SCAN relaxation of the defect in the perfect supercell, with a search for lower electronic states, in our DFT code, 4 runs (576 atoms): 25 to 41 s each on one H100.", "HSE06 single point of the defect in the perfect supercell, with a search for lower electronic states, in our DFT code (576 atoms): 49 s on one H100.", "HSE06 single point of the host alone in the perfect supercell, with a search for lower electronic states, in our DFT code (576 atoms): 44 s on one H100.", "dielectric-dependent r²SCAN hybrid single point of the defect in the perfect supercell, with a search for lower electronic states, in our DFT code (576 atoms): 75 s on one H100.", "dielectric-dependent r²SCAN hybrid single point of the host alone in the perfect supercell, with a search for lower electronic states, in our DFT code (576 atoms): 68 s on one H100."]}